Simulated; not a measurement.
{"material": "YGaI", "space_group": "P-3m1 (164)", "method": "Plane-wave PAW DFT in our DFT code, on a perfect, fully ordered crystal, which may really be disordered, or stable only at another pressure or temperature. The main method, r²SCAN, relaxed it at 0 K within its space group, and searched its primitive cell for a lower electronic or magnetic state. Its Fermi surface is in r²SCAN, PBEsol, LAK (the meta-GGA of Lebeda, Aschebrock and Kümmel), HSE06 and r²SCAN with spin–orbit coupling, all from that structure and any moments, with no further search. Spin–orbit coupling is left out unless it's named. The interpolated bands were cut into sheets at a row of energies, for a thermal mean at 295 K, and Chambers's formula was summed over the electrons' semiclassical orbits on them, without magnetic breakdown. Except in any section on phonons, the scattering isn't calculated. Every state is assumed to have either the same mean free path λ or the same relaxation time, whose size then cancels from the weak-field Hall coefficient.", "definitions": "The Hall tensor R is that of E = (R B) × J, and is negative for electrons. Its mean is a third of its trace. The Hall density is 1/|eR|, from that mean, and counts the carriers only for a single round pocket. ρλ is the resistivity times an equal path, and its mean is that of the mean conductivity. The Hall mobility is the size of the mean R over the mean resistivity, so in an anisotropic metal it mixes directions. It's left out where the anisotropy is extreme, or puts it above the mobility for every choice of axes. The ballistic conductance is per area of the named plane. x lies along a, y in the plane of a and b, and z at right angles to both.", "tests": "Our tests, as shares of a Hall tensor's largest component (or of 0.5e-10 m³/C, if that is more), for assumed scattering: in the main method, finer meshes and sheets moved about 4,000 metals' tensors at 0 K by a median 0.3%, about one in 100 by over 10%, and the worst by 56%. Our own sum over the triangles stands in for the orbits where the usual sheets failed, where ρλ differs over tenfold between directions, or where the tensors at 0 and 295 K lie very far apart. In PBEsol, VASP with BoltzTraP2 repeated 131 cells of up to 8 atoms within a median 2.5% for equal paths and 5% for equal times, though a tenth were over about 20% off, and the worst 73%. The finer settings moved the mean transverse magnetoresistance at 100 T nm by a median 0.3% of itself and up to 20%, where it's over 0.001%. HSE06's k-mesh is twice as coarse as the others', and neither it nor the phonons' meshes were tested.", "lab_check": "Our Hall coefficients missed their lab check, which was fixed beforehand for equal paths. In 15 nonmagnetic compounds at room temperature, two of them silicides and none an aluminide, the main method's differed from the measured ones by a median 59%, with one sign wrong, and 5 of 14 elements' signs were wrong too. For equal times the compounds' differed by 57%, with no sign wrong. With the phonons' own scattering they differed by 39%, with no sign wrong, in the 14 that gave a value. Most of the measurements are of films or were read off figures, and three doubtful ones were left out. Other studies of three of our worst misses, which we looked for only afterwards, differ from those used by up to tenfold and lie nearer to ours, so these figures may overstate our errors up to twofold.", "doubts": ["Dispersion may matter to its structure, and was left out, so any weakly bound layers or chains may lie too far apart.", "Some of these results are doubtful; see the notes after them."], "with_the_phonons'_scattering": "Its phonons weren't calculated, so its stability is unchecked too.", "Hall_coefficient_at_295_K_for_assumed_scattering_1e-10_m3_C": {"r²SCAN": {"equal_mean_free_paths": {"field along a": 60.1, "field along c": -78.7, "mean": 13.8}, "equal_relaxation_times": {"field along a": 47.5, "field along c": -56.5, "mean": 12.8}}, "PBEsol": {"equal_mean_free_paths": {"field along a": 38.2, "field along c": -44.6, "mean": 10.6}, "equal_relaxation_times": {"field along a": 24.7, "field along c": -37.7, "mean": 3.94}}, "LAK": {"equal_mean_free_paths": {"field along a": 57.8, "field along c": -77.6, "mean": 12.7}, "equal_relaxation_times": {"field along a": 43.9, "field along c": -57.1, "mean": 10.2}}, "HSE06": {"equal_mean_free_paths": {"field along a": 102.0, "field along c": -154.0, "mean": 16.9}, "equal_relaxation_times": {"field along a": 89.2, "field along c": -93.9, "mean": 28.2}}, "r²SCAN with spin–orbit coupling": {"equal_mean_free_paths": {"field along a": 57.9, "field along c": -74.4, "mean": 13.8}, "equal_relaxation_times": {"field along a": 46.6, "field along c": -53.4, "mean": 13.3}}}, "its_mean_for_equal_paths": {"sign": "All 5 methods with a value have it positive, though they share that assumption.", "range_across_methods_1e-10_m3_C": 6.3, "as_percent_of_their_mean_size": 46.0}, "from_that_mean": {"r²SCAN": {"sign": "as of holes", "Hall_density_1e22_per_cm3": 0.451, "Hall_density_per_atom": 0.134, "Hall_mobility_for_each_nm_of_path_cm2_V_s": 1.27}, "PBEsol": {"sign": "as of holes", "Hall_density_1e22_per_cm3": 0.588, "Hall_density_per_atom": 0.175, "Hall_mobility_for_each_nm_of_path_cm2_V_s": 1.35}, "LAK": {"sign": "as of holes", "Hall_density_1e22_per_cm3": 0.491, "Hall_density_per_atom": 0.146, "Hall_mobility_for_each_nm_of_path_cm2_V_s": 1.19}, "HSE06": {"sign": "as of holes", "Hall_density_1e22_per_cm3": 0.369, "Hall_density_per_atom": 0.11, "Hall_mobility_for_each_nm_of_path_cm2_V_s": 1.04}, "r²SCAN with spin–orbit coupling": {"sign": "as of holes", "Hall_density_1e22_per_cm3": 0.453, "Hall_density_per_atom": 0.135, "Hall_mobility_for_each_nm_of_path_cm2_V_s": 1.3}}, "by_band_in_r²SCAN_for_equal_paths": {"about": "The bands near the Fermi level, upwards in energy, but for those with next to no part. Two that a screw axis sticks together on a face of the zone count as one.", "bands": [{"percent_of_the_conductivity": 37.2, "part_of_the_mean_Hall_coefficient_1e-10_m3_C": 47.0}, {"percent_of_the_conductivity": 62.8, "part_of_the_mean_Hall_coefficient_1e-10_m3_C": -33.2}]}, "magnetoresistance": {"about": "The rise of the resistivity in a field, in % and to no finer than 0.001, for equal paths. It depends only on the field times the path. A mean is over fields and currents along x, y and z. These values have no lab check.", "transverse_mean": {"r²SCAN": {"100 T nm": 1.3, "1000 T nm": 61.0}, "PBEsol": {"100 T nm": 1.0, "1000 T nm": 46.0}, "LAK": {"100 T nm": 1.3, "1000 T nm": 61.0}, "HSE06": {"100 T nm": 1.8, "1000 T nm": 84.0}, "r²SCAN with spin–orbit coupling": {"100 T nm": 1.3, "1000 T nm": 60.0}}, "longitudinal_mean": {"r²SCAN": {"100 T nm": 0.12, "1000 T nm": 2.3}, "PBEsol": {"100 T nm": 0.11, "1000 T nm": 2.8}, "LAK": {"100 T nm": 0.13, "1000 T nm": 2.7}, "HSE06": {"100 T nm": 0.15, "1000 T nm": 2.3}, "r²SCAN with spin–orbit coupling": {"100 T nm": 0.12, "1000 T nm": 2.3}}, "in_r²SCAN_at_100_T_nm": {"field along x": {"current along x": 0.084, "current along y": 0.18, "current along z": 0.66}, "field along y": {"current along x": 0.18, "current along y": 0.085, "current along z": 0.66}, "field along z": {"current along x": 3.1, "current along y": 3.1, "current along z": 0.18}}}, "Fermi_surface": {"r²SCAN": {"rho_lambda_1e-16_ohm_m2": {"along a": 83.3, "along c": 281.0, "mean": 109.0}, "mean_speed_1e5_m_s": 2.71, "ballistic_conductance_1e15_S_m2": {"(0001)": 0.0294, "(10-10)": 0.0803, "(11-20)": 0.08, "(10-11)": 0.0786}}, "PBEsol": {"rho_lambda_1e-16_ohm_m2": {"along a": 60.9, "along c": 192.0, "mean": 78.8}, "mean_speed_1e5_m_s": 2.97, "ballistic_conductance_1e15_S_m2": {"(0001)": 0.0416, "(10-10)": 0.109, "(11-20)": 0.11, "(10-11)": 0.107}}, "LAK": {"rho_lambda_1e-16_ohm_m2": {"along a": 82.3, "along c": 266.0, "mean": 107.0}, "mean_speed_1e5_m_s": 2.79, "ballistic_conductance_1e15_S_m2": {"(0001)": 0.0311, "(10-10)": 0.0813, "(11-20)": 0.0813, "(10-11)": 0.0796}}, "HSE06": {"rho_lambda_1e-16_ohm_m2": {"along a": 126.0, "along c": 385.0, "mean": 163.0}, "mean_speed_1e5_m_s": 2.64, "ballistic_conductance_1e15_S_m2": {"(0001)": 0.0208, "(10-10)": 0.0533, "(11-20)": 0.053, "(10-11)": 0.0523}}, "r²SCAN with spin–orbit coupling": {"rho_lambda_1e-16_ohm_m2": {"along a": 80.9, "along c": 281.0, "mean": 106.0}, "mean_speed_1e5_m_s": 2.75, "ballistic_conductance_1e15_S_m2": {"(0001)": 0.0298, "(10-10)": 0.0827, "(11-20)": 0.0823, "(10-11)": 0.0808}}}, "at_0_K": {"Hall_coefficient_1e-10_m3_C": {"r²SCAN": {"equal_mean_free_paths": {"field along a": 59.2, "field along c": -82.7, "mean": 11.9}, "equal_relaxation_times": {"field along a": 49.1, "field along c": -59.8, "mean": 12.8}}, "PBEsol": {"equal_mean_free_paths": {"field along a": 38.5, "field along c": -45.9, "mean": 10.4}, "equal_relaxation_times": {"field along a": 25.1, "field along c": -39.1, "mean": 3.69}}, "LAK": {"equal_mean_free_paths": {"field along a": 57.4, "field along c": -81.4, "mean": 11.1}, "equal_relaxation_times": {"field along a": 45.5, "field along c": -60.4, "mean": 10.2}}, "HSE06": {"equal_mean_free_paths": {"field along a": 97.4, "field along c": -176.0, "mean": 6.31}, "equal_relaxation_times": {"field along a": 99.9, "field along c": -102.0, "mean": 32.4}}, "r²SCAN with spin–orbit coupling": {"equal_mean_free_paths": {"field along a": 57.4, "field along c": -78.0, "mean": 12.2}, "equal_relaxation_times": {"field along a": 47.8, "field along c": -56.3, "mean": 13.1}}}, "largest_change_of_a_component_with_finer_meshes_and_sheets_in_r²SCAN": {"equal_mean_free_paths": {"1e-10_m3_C": 0.11, "percent_of_the_largest_component": 0.1}, "equal_relaxation_times": {"1e-10_m3_C": 0.11, "percent_of_the_largest_component": 0.2}}}, "copper_calculated_likewise": {"Hall_coefficient_at_295_K_1e-10_m3_C": {"with_the_phonons'_scattering": {"r²SCAN": -0.399, "PBEsol": -0.389, "RPBE": -0.477}, "equal_mean_free_paths": {"r²SCAN": -0.357, "PBEsol": -0.358, "LAK": -0.35, "HSE06": -0.375}, "equal_relaxation_times": {"r²SCAN": -0.452, "PBEsol": -0.453, "LAK": -0.444, "HSE06": -0.472}}, "transverse_magnetoresistance_at_100_T_nm_percent": {"r²SCAN": 0.027, "PBEsol": 0.027, "LAK": 0.027, "HSE06": 0.028}}, "structure_in_r²SCAN": {"conventional_cell": {"lengths_A": [4.1796, 4.1796, 11.8021], "angles_deg": [90.0, 90.0, 120.0]}, "primitive_vectors_A": [[4.1796, 0.0, 0.0], [-2.0898, 3.6196, 0.0], [0.0, 0.0, 11.8021]], "fractional_sites": [["Y", 0.0, 0.0, 0.1709], ["Y", 0.0, 0.0, 0.8291], ["Ga", 0.3333, 0.6667, 0.0282], ["Ga", 0.6667, 0.3333, 0.9718], ["I", 0.3333, 0.6667, 0.6591], ["I", 0.6667, 0.3333, 0.3409]]}, "notes_on_the_results": {"doubts": ["In HSE06 its Fermi surface is small, so a slight shift of its bands or slight doping could change these values greatly.", "In r²SCAN its bands' parts of the mean Hall coefficient for equal paths nearly cancel, so unequal scattering could change even its sign.", "In r²SCAN its ρλ differs 3.4-fold between directions, so a polycrystal's Hall coefficient can lie far from this mean."]}, "run_times": ["r²SCAN relaxation of the crystal, with a search for lower electronic states, in our DFT code (6 atoms): 114 s on 32 vCPUs (AMD EPYC 9755).", "r²SCAN Fermi sheets at 295 K, with their orbits in a magnetic field, in our DFT code (6 atoms): 59 s on 16 vCPUs (Intel Xeon).", "r²SCAN Fermi sheets at 0 K, with their orbits in a magnetic field, in our DFT code, 2 runs (6 atoms): 19 to 23 s each on 16 vCPUs (AMD EPYC, Intel Xeon).", "PBEsol Fermi sheets at 295 K, with their orbits in a magnetic field, in our DFT code (6 atoms): 44 s on 16 vCPUs (Intel Xeon).", "PBEsol Fermi sheets at 0 K, with their orbits in a magnetic field, in our DFT code (6 atoms): 16 s on 16 vCPUs (AMD EPYC 9755).", "LAK Fermi sheets at 295 K, with their orbits in a magnetic field, in our DFT code (6 atoms): 25 s on 16 vCPUs (AMD EPYC).", "LAK Fermi sheets at 0 K, with their orbits in a magnetic field, in our DFT code (6 atoms): 38 s on 16 vCPUs (Intel Xeon).", "HSE06 Fermi sheets at 295 K, with their orbits in a magnetic field, in our DFT code (6 atoms): 56 s on 16 vCPUs (Intel Xeon).", "HSE06 Fermi sheets at 0 K, with their orbits in a magnetic field, in our DFT code (6 atoms): 50 s on 16 vCPUs (Intel Xeon).", "r²SCAN with spin–orbit coupling Fermi sheets at 295 K, with their orbits in a magnetic field, in our DFT code (6 atoms): 46 s on 16 vCPUs (AMD EPYC).", "r²SCAN with spin–orbit coupling Fermi sheets at 0 K, with their orbits in a magnetic field, in our DFT code (6 atoms): 103 s on 16 vCPUs (Intel Xeon)."]}